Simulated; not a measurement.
{"title": "Hydrogen abstraction by a radical, on α-cristobalite SiO₂(101) with 4.9 single silanols per nm²: first SiHCl₃ binds at O–H and loses Cl as HCl; and in this step the radical H takes a hydrogen from the grafted group's central atom", "sort": "hydrogen abstraction by a radical", "process": "Steps of this sort occur in a plasma's half-cycle of atomic layer deposition. These molecules and this surface are one of many combinations that were calculated for comparison, and need not be a working process.", "equation": "O–SiHCl₂* + H → O–SiCl₂* + H₂", "notation": "A star marks what is bound to the surface. The atoms before a grafted atom count the surface's hydrogens that its ligands have taken, and it may be bonded to more.", "surface": "α-cristobalite SiO₂(101) with 4.9 single silanols per nm², carrying the product of O–H* + SiHCl₃ → O–SiHCl₂* + HCl. Its Si atom is bonded to one O of the face's own", "molecules": ["SiHCl₃, trichlorosilane (TCS)", "H, hydrogen atom", "H₂, hydrogen"], "series": [{"series": "on several surfaces: first SiHCl₃ binds at X–H and loses Cl as HCl; and in this step the radical H takes a hydrogen from the grafted group's central atom", "what_changes": "the surface", "here": "α-cristobalite SiO₂(101) with 4.9 single silanols per nm²"}, {"series": "on α-cristobalite SiO₂(101) with 4.9 single silanols per nm²: first a precursor of Si binds at O–H and loses Cl as HCl; and in this step the radical H takes a hydrogen from the grafted group's central atom", "what_changes": "the rest of the precursor", "here": "SiHCl₃"}, {"series": "on α-cristobalite SiO₂(101) with 4.9 single silanols per nm²: first SiHCl₃ binds at O–H and loses Cl as HCl; and in this step the radical R takes a hydrogen from the grafted group's central atom", "what_changes": "the radical R", "here": "H"}], "method": {"slab": "The slab was cut from the bulk crystal, with two sheets of tetrahedra. Its lowest layers are held at the bulk's places, and their cut bonds are capped with H. Its top was annealed with the learned potential PET-MAD-S 1.6, and r²SCAN+rVV10 then chose among several forms. The cell has r²SCAN+rVV10's own lattice constants. For this record DFT relaxed all but the 40 held atoms of the slab's 115 (Si₃₃H₁₆O₆₄Cl₂), in a periodic cell of 12.86 by 12.86 Å at 99° (1.63 nm²) that is 25 Å high. Any DFT that went into making the slab beforehand, as for its lattice constants, was done in our DFT code, another plane-wave PAW code.", "dft": "Plane-wave PAW DFT in VASP 6.6.1, with a cutoff of 500 eV, the Γ point alone, Gaussian smearing of 0.01 eV and a dipole correction. Each gas is one molecule in a box, at the same cutoff. The PAW datasets are VASP's Cl_h, H_GW, O_GW_new and Si, whose projectors are applied in real space on slabs. Structures were converged on r²SCAN+rVV10's own forces, to 0.03 eV/Å unless a doubt says otherwise, by our optimiser, in which a learned potential only chooses the next point. Each energy is then a single point from a fresh start, with its total moment held at a whole number. Where a closed shell on a slab had orbitals that polarise easily, or a narrow gap, a start with opposed moments was tried too, and a triplet if that won, if the gap was narrow or, in r²SCAN+rVV10, if one atom had filled and empty levels close together. A molecule with a small gap was tried at other total moments. Other methods began from r²SCAN+rVV10's moments, and on a slab kept an open shell's total. The lowest state is given, and that search can miss a lower one. The values in HSE06-D3(BJ), rev-vdW-DF2 and RPBE are such single points on r²SCAN+rVV10's structures, and not those methods' own minima or saddles. RPBE has no dispersion term, so can put a state that dispersion binds, as it does a large adsorbed molecule, far too high. Short launches in RPBE start each run, seed its spins, and print the charges of r²SCAN+rVV10's orbitals, which they then hold still. Their energies and forces, of which VASP can warn, aren't used.", "search": "The radical was set down by rule at the most open site, and the path was sought in DFT from there, with no wider search. Each saddle has a negative curvature in DFT, and was followed down on both sides. Another path, or another reaction altogether, may exist.", "clusters": "A value “on a cluster” is the slab's in HSE06-D3(BJ), plus the named method's less HSE06-D3(BJ)'s on H3Cl2OSi, which is cut from each structure around the reacting atoms, with H on its 1 cut bonds. A gas is its own cluster. Those runs are PySCF's, all-electron and scalar-relativistic (X2C), with density fitting and no counterpoise correction. The functionals are in x2c-TZVPPall with added diffuse functions, and the VV10 and rVV10 terms are evaluated on densities that were converged without them. CCSD(T) is on restricted Hartree–Fock orbitals in x2c-TZVPPall, with a frozen core, and without the empty natural orbitals that MP2 and HSE06 hardly fill. MP2 adds those orbitals and the step to x2c-QZVPPall with diffuse functions, without extrapolating. Whatever the cluster leaves out, such as most of a molecule's binding by dispersion, stays the hybrid's. As a test of the cut, the change from r²SCAN+rVV10 to HSE06-D3(BJ) in the reaction energy differs by 0.02 eV between cluster and slab, or 4% of that value. In six other cases, ωB97M-V's values on a cluster lay a mean 0.07 eV (6%) from its values on the whole slab in our DFT code, mostly binding more, and 0.19 eV (25%) for one adsorption.", "zero_point_terms": "They are harmonic, from the vibrations of 6 atoms at and around the reacting bonds, with all the others held. Each is for r²SCAN+rVV10's own states, and needn't suit a method whose value is between others. DFT's are from central differences of 0.03 Å, which soften the turning of an X–H, so that a free H₂'s or HF's reads up to about 200i cm⁻¹. "}, "known_errors": ["This sort of step hasn't been checked against measurements. Where 17 of our saddles' energies from the gas were set against experiments, mostly for small molecules on silicon and metals, r²SCAN+rVV10 was off by 0.38 eV on average (70% of their mean size), and too low in 16. On the same structures the error was 0.30 eV (55%) in rev-vdW-DF2, 0.28 eV (51%) in RPBE. These checks, and any counts of repeated searches, are from calculations in our DFT code, another code. On our DFT code's structures for 81 cases, VASP's barriers and energies differed from that code's by a mean 0.016 eV in r²SCAN+rVV10 (1.4% of their mean size), by 0.009 eV or less in HSE06-D3(BJ) and RPBE (under 1%), and by 0.031 eV in rev-vdW-DF2 (3%). In the 38 quickest of 64 cases that were repeated whole, r²SCAN+rVV10's values differed by a median 0.013 eV (1%). But three of those searches ended with another path or site, and had values up to fourfold, or 1.5 eV, apart.", "In our DFT code, a finer k-mesh moved barriers and reaction energies by under 0.01 eV on average (under 1%), and by 0.17 eV at most.", "Energies are electronic ones, extrapolated to no smearing, with no zero-point, thermal or entropy terms and no spin–orbit coupling. They hold for this slab and coverage, and the slab's size wasn't varied for this case."], "reacting_bonds": {"site_and_mechanism": "from a SiH bonded to two Cl and one O", "bonds_to_form": ["H116–H113"], "bonds_to_break": ["Si112–H113"]}, "outcome": "One saddle was found on the path. The path's largest rise is from the path's end to the products apart.", "values": [{"quantity": "barrier", "definition": "The energy of the saddle less that of the path's start.", "eV": {"r²SCAN+rVV10": 0.01, "CCSD(T) on a cluster": 0.2, "HSE06-D3(BJ)": 0.1, "rev-vdW-DF2": 0.0, "RPBE": 0.08, "ωB97M-V on a cluster": 0.18}, "agreement": "The slab's 3 methods with dispersion span 0.10 eV.", "zero_point_term_to_add_eV": {"r²SCAN+rVV10": -0.03}}, {"quantity": "saddle's energy from the gas", "definition": "The energy of the saddle less that of the reactants apart. It's negative where the saddle lies below the gas's level.", "eV": {"r²SCAN+rVV10": -0.02, "CCSD(T) on a cluster": 0.2, "HSE06-D3(BJ)": 0.09, "rev-vdW-DF2": -0.03, "RPBE": 0.1, "ωB97M-V on a cluster": 0.21}, "agreement": "The slab's 3 methods with dispersion lie on both sides of zero, and span 0.12 eV.", "zero_point_term_to_add_eV": {"r²SCAN+rVV10": -0.02}}, {"quantity": "reverse barrier", "definition": "The energy of the saddle less that of the path's end.", "eV": {"r²SCAN+rVV10": 0.65, "CCSD(T) on a cluster": 0.72, "HSE06-D3(BJ)": 0.67, "rev-vdW-DF2": 0.79, "RPBE": 0.76, "ωB97M-V on a cluster": 0.7}, "agreement": "The slab's 3 methods with dispersion span 0.14 eV, or 22% of r²SCAN+rVV10's value.", "zero_point_term_to_add_eV": {"r²SCAN+rVV10": -0.08}}, {"quantity": "largest rise", "definition": "Each method's own largest rise from one state to a later one, between the reactants and the products, among the states that it calculated. In r²SCAN+rVV10 it's from the path's end to the products apart.", "eV": {"r²SCAN+rVV10": 0.07, "CCSD(T) on a cluster": 0.2, "HSE06-D3(BJ)": 0.1, "rev-vdW-DF2": 0.08, "RPBE": 0.1, "ωB97M-V on a cluster": 0.21}, "agreement": "The slab's 3 methods with dispersion span 0.03 eV.", "zero_point_term_to_add_eV": {"r²SCAN+rVV10": -0.04}}, {"quantity": "adsorption energy", "definition": "The energy of the path's start less that of the reactants apart. It's negative where the gas binds, before it reacts. That state is only where the aimed path led, and no other place was searched.", "eV": {"r²SCAN+rVV10": -0.02, "CCSD(T) on a cluster": 0.0, "HSE06-D3(BJ)": -0.01, "rev-vdW-DF2": -0.03, "RPBE": 0.01, "ωB97M-V on a cluster": 0.02}, "agreement": "The slab's 3 methods with dispersion agree on the sign, and span 0.02 eV.", "zero_point_term_to_add_eV": {"r²SCAN+rVV10": 0.01}}, {"quantity": "reaction energy", "definition": "The energy of the products apart less that of the reactants apart. It's negative where the step releases energy. The surface after was relaxed from this path's end, and may not be in its lowest form.", "eV": {"r²SCAN+rVV10": -0.6, "CCSD(T) on a cluster": -0.44, "HSE06-D3(BJ)": -0.49, "rev-vdW-DF2": -0.75, "RPBE": -0.7, "ωB97M-V on a cluster": -0.41}, "agreement": "The slab's 3 methods with dispersion agree on the sign, and span 0.26 eV, or 43% of r²SCAN+rVV10's value. RPBE, without dispersion, has the same sign as r²SCAN+rVV10.", "zero_point_term_to_add_eV": {"r²SCAN+rVV10": 0.02}}, {"quantity": "reaction energy before anything leaves", "definition": "The energy of the path's end less that of the reactants apart.", "eV": {"r²SCAN+rVV10": -0.67, "CCSD(T) on a cluster": -0.52, "HSE06-D3(BJ)": -0.58, "rev-vdW-DF2": -0.82, "RPBE": -0.66, "ωB97M-V on a cluster": -0.49}, "agreement": "The slab's 3 methods with dispersion agree on the sign, and span 0.24 eV, or 36% of r²SCAN+rVV10's value. RPBE, without dispersion, has the same sign as r²SCAN+rVV10.", "zero_point_term_to_add_eV": {"r²SCAN+rVV10": 0.06}}, {"quantity": "desorption energy of what leaves", "definition": "The energy of the products apart less that of the path's end. It includes the surface's relaxation afterwards, and no barrier to it was searched for.", "eV": {"r²SCAN+rVV10": 0.07, "CCSD(T) on a cluster": 0.08, "HSE06-D3(BJ)": 0.09, "rev-vdW-DF2": 0.08, "RPBE": -0.03, "ωB97M-V on a cluster": 0.08}, "agreement": "The slab's 3 methods with dispersion agree on the sign, and span 0.02 eV.", "zero_point_term_to_add_eV": {"r²SCAN+rVV10": -0.04}}], "rate_constants": {"about": "log₁₀ of rates in s⁻¹ over one saddle at one site, by harmonic transition-state theory. Each takes its method's energies, and r²SCAN+rVV10's quantum vibrations of the atoms that the zero-point terms cover, with those under 50 cm⁻¹ raised to that. The spread is that of the methods with dispersion. It isn't the whole error, since tunnelling, other paths, anharmonic motion and the other atoms' entropy are left out. None is given where a barrier is too low for the theory, or from a molecule that the method binds by under 3kT. They haven't been checked against measurements, and aren't rates of growth or etching.", "tables": [{"of": "From the gas over the saddle. It's for a free site and an ideal gas at 1 Torr, and holds while adsorbed molecules mostly desorb again. None is given where they would mostly fill the site.", "rates": [{"celsius": 100, "log10_per_second": {"r²SCAN+rVV10": null, "CCSD(T) on a cluster": 3.8, "HSE06-D3(BJ)": 5.2, "rev-vdW-DF2": null, "RPBE": 5.1, "ωB97M-V on a cluster": 3.6}}, {"celsius": 200, "log10_per_second": {"r²SCAN+rVV10": null, "CCSD(T) on a cluster": 4.3, "HSE06-D3(BJ)": 5.4, "rev-vdW-DF2": null, "RPBE": 5.3, "ωB97M-V on a cluster": 4.2}}, {"celsius": 300, "log10_per_second": {"r²SCAN+rVV10": null, "CCSD(T) on a cluster": 4.6, "HSE06-D3(BJ)": 5.6, "rev-vdW-DF2": null, "RPBE": 5.5, "ωB97M-V on a cluster": 4.5}}, {"celsius": 400, "log10_per_second": {"r²SCAN+rVV10": null, "CCSD(T) on a cluster": 4.9, "HSE06-D3(BJ)": null, "rev-vdW-DF2": null, "RPBE": 5.6, "ωB97M-V on a cluster": 4.8}}]}]}, "notes": ["A separate search over sites and conformers found no product of this equation alone that lies more than 0.05 eV below this path's.", "HSE06-D3(BJ)'s exact exchange is on VASP's coarser grid (PRECFOCK = Fast). "], "states": {"about": "All of these are r²SCAN+rVV10's, unless a key names another method. An atom's number is its place in the cell, and a bonded neighbour is any atom within about 1.3 times the sum of the covalent radii, which at a saddle can be a mere contact. Energies count from the surface before the step, with any arriving gas far away. An imaginary wavenumber is from DFT's curvature along a direction that the optimiser's model gave, so its size is roughly a lower limit. Stiff vibrations are the harmonic ones above 1300 cm⁻¹, of the atoms around the reacting bonds alone. An atom's moment is that within its Voronoi cell. A slab's gap and edges are those of the whole thin slab at its k-points, surface states and underside included, so they aren't the material's own. Where a molecule has no bound empty level, its LUMO is a state of its box. The dipole is the whole cell's, and is positive where its positive end is on top. Bader's charges are from VASP's smooth valence density, in basins that critic2 found, and in tests lay up to 0.23 e from those of our DFT code (about 6% of Si's, and 10% of H's). ", "in_order": [{"state": "the surface before the step", "is": "a minimum", "lengths_Å": {"Si112–H113": 1.46}, "stiff_vibrations_per_cm": [2312], "bonded_neighbours_Å": {"Si112": "H113 1.46, O105 1.60, Cl115 2.04, Cl114 2.05", "H113": "Si112 1.46"}, "bader_charges_e": {"Si112": 2.92, "H113": -0.61}, "gap_eV": {"r²SCAN+rVV10": 6.71, "HSE06-D3(BJ)": 7.79}, "band_edges_from_the_vacuum_eV": {"r²SCAN+rVV10": {"highest_filled": -8.08, "lowest_empty": -1.37}, "HSE06-D3(BJ)": {"highest_filled": -9.0, "lowest_empty": -1.21}}, "dipole_e_Å": 0.06}, {"state": "the arriving gas", "is": "an atom of H", "bonded_neighbours_Å": {"H116": "none"}, "bader_charges_e": {"H116": 0.0}, "moments_muB": {"molecule": 1.0, "H116": 1.0}}, {"state": "the path's start", "is": "a minimum", "energy_eV": -0.02, "lengths_Å": {"H116–H113": 2.36, "Si112–H113": 1.47}, "stiff_vibrations_per_cm": [2288], "bonded_neighbours_Å": {"Si112": "H113 1.47, O105 1.60, Cl115 2.04, Cl114 2.05", "H113": "Si112 1.47", "H116": "none"}, "bader_charges_e": {"Si112": 2.92, "H113": -0.61, "H116": 0.0}, "moments_muB": {"cell": 1.0, "H116": 0.97}, "gap_eV": {"r²SCAN+rVV10": 5.68, "HSE06-D3(BJ)": 7.25}, "dipole_e_Å": 0.05}, {"state": "the saddle", "is": "a saddle", "energy_eV": -0.02, "lengths_Å": {"H116–H113": 1.4, "Si112–H113": 1.52}, "angles_deg": {"Si112–H113–H116": 177}, "imaginary_wavenumber_per_cm": 235, "stiff_vibrations_per_cm": [1697], "bonded_neighbours_Å": {"Si112": "H113 1.52, O105 1.60, Cl115 2.04, Cl114 2.05", "H113": "Si112 1.52", "H116": "none"}, "bader_charges_e": {"Si112": 2.86, "H113": -0.53, "H116": -0.02}, "moments_muB": {"cell": 1.0, "H116": 0.8}, "gap_eV": {"r²SCAN+rVV10": 3.51, "HSE06-D3(BJ)": 4.46}, "dipole_e_Å": 0.0}, {"state": "the path's end", "is": "a minimum", "energy_eV": -0.67, "lengths_Å": {"H116–H113": 0.75, "Si112–H113": 3.93}, "stiff_vibrations_per_cm": [4349], "bonded_neighbours_Å": {"Si112": "O105 1.61, Cl115 2.06, Cl114 2.06", "H113": "H116 0.75", "H116": "H113 0.75"}, "bader_charges_e": {"Si112": 2.28, "H113": 0.01, "H116": 0.0}, "moments_muB": {"cell": 1.0, "Si112": 0.71}, "gap_eV": {"r²SCAN+rVV10": 2.59, "HSE06-D3(BJ)": 3.08}, "dipole_e_Å": 0.02}, {"state": "the surface after the step", "is": "a minimum", "bonded_neighbours_Å": {"Si112": "O105 1.61, Cl115 2.06, Cl114 2.06"}, "bader_charges_e": {"Si112": 2.28}, "moments_muB": {"cell": 1.0, "Si112": 0.71}, "gap_eV": {"r²SCAN+rVV10": 2.59, "HSE06-D3(BJ)": 3.08}, "band_edges_from_the_vacuum_eV": {"r²SCAN+rVV10": {"highest_filled": -6.33, "lowest_empty": -3.74}, "HSE06-D3(BJ)": {"highest_filled": -6.78, "lowest_empty": -3.7}}, "dipole_e_Å": 0.03}, {"state": "the leaving gas", "is": "a molecule of H₂", "lengths_Å": {"H116–H113": 0.74}, "stiff_vibrations_per_cm": [4386], "bonded_neighbours_Å": {"H113": "H116 0.74", "H116": "H113 0.74"}, "bader_charges_e": {"H113": 0.0, "H116": 0.0}, "homo_lumo_gap_eV": {"r²SCAN+rVV10": 10.86, "HSE06-D3(BJ)": 11.46}}]}, "structures": {"about": "Positions in Å of the reacting groups and the atoms that hold them, with the vacuum along +z. The slab is periodic in its plane, so two bonded atoms may be printed a cell apart. The minima and saddles are r²SCAN+rVV10's.", "the path's start": "O105 4.92 11.62 14.20; Si112 4.47 11.70 15.74; H113 5.63 11.64 16.64; Cl114 3.46 13.44 16.09; Cl115 3.25 10.13 16.19; H116 7.81 12.11 17.40", "the saddle": "O105 4.92 11.63 14.21; Si112 4.44 11.70 15.74; H113 5.62 11.69 16.68; Cl114 3.37 13.42 16.07; Cl115 3.25 10.09 16.18; H116 6.75 11.73 17.50", "the path's end": "O105 4.90 11.61 14.20; Si112 4.46 11.72 15.74; H113 8.20 11.90 14.54; Cl114 3.40 13.46 16.05; Cl115 3.27 10.11 16.22; H116 8.50 11.68 15.18"}, "run_times": ["search for the lowest product with the learned potential PET-MAD and D3(BJ), 2 runs (116 to 117 atoms): 355 to 518 s each on 16 vCPUs (AMD EPYC).", "first guesses at the step's saddles with the learned potential PET-MAD and D3(BJ) (117 atoms): 794 s on 16 vCPUs (AMD EPYC).", "relaxations with a learned potential, and not DFT (115 atoms): 37 s on one shared H100.", "checks of the proposed structures with the learned potential PET-MAD and D3(BJ) (117 atoms): 44 s on 8 vCPUs (AMD EPYC).", "single points of a molecule or a capped cluster in HSE06-D3(BJ), ωB97M-V, r²SCAN+rVV10, in a triple-zeta basis, in PySCF, 7 runs (1 to 7 atoms): 4 to 91 s each on 8 vCPUs (AMD EPYC, Intel Xeon).", "CCSD(T) of a molecule or a capped cluster in a triple-zeta basis, with MP2 in a quadruple-zeta one, in PySCF, 3 runs (1 to 6 atoms): 3 to 27 s each on 8 vCPUs (Intel Xeon).", "CCSD(T) of a molecule or a capped cluster in a triple-zeta basis, with MP2 in a quadruple-zeta one, in PySCF, 4 runs (5 to 7 atoms): 70 to 168 s each on 16 vCPUs (AMD EPYC)."]}